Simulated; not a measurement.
{"formula": "Sr2Pt3Ge5", "space_group": "Ibam", "property": "electric field gradients and quadrupole couplings", "method": {"name": "r²SCAN", "program": "dft", "known_error": "These runs use's own PAW data, which differ from the ground state's."}, "notes": ["The gradients are for atoms at rest. Vzz is the tensor's principal value of largest size. A coupling is the size of eQVzz/h, for the isotope's tabulated quadrupole moment Q (Stone, IAEA, INDC(NDS)-0833, 2021). A site's number counts its element's sites in the structure's order.", "Spin–orbit coupling is left out, which can move the gradients at and beside Pt. In our tests it moved some heavy elements' by next to nothing, and Bi's in Bi₂Se₃ by over half."], "caution": "Some of these results are doubtful; see the notes after them.", "values": {"sites": {"Sr": {"Vzz_1e21_V_per_m2": -1.85, "asymmetry": 0.71, "isotope": "87Sr", "quadrupole_coupling_size_MHz": 13.6, "highest_NQR_line_MHz": 2.18}, "Pt1": {"Vzz_1e21_V_per_m2": -7.48, "asymmetry": 0.62, "Vzz_axis": "along a"}, "Pt2": {"Vzz_1e21_V_per_m2": -6.04, "asymmetry": 0.72, "Vzz_axis": "at 21° to its shortest bond (to Ge)"}, "Ge1": {"Vzz_1e21_V_per_m2": 5.12, "asymmetry": 0.48, "isotope": "73Ge", "quadrupole_coupling_size_MHz": 24.2, "highest_NQR_line_MHz": 3.97}, "Ge2": {"Vzz_1e21_V_per_m2": -10.0, "asymmetry": 0.19, "isotope": "73Ge", "quadrupole_coupling_size_MHz": 47.4, "highest_NQR_line_MHz": 7.88}, "Ge3": {"Vzz_1e21_V_per_m2": -6.94, "asymmetry": 0.51, "isotope": "73Ge", "quadrupole_coupling_size_MHz": 32.9, "highest_NQR_line_MHz": 5.37}}}, "structure": {"cell": {"a": 10.369, "b": 12.212, "c": 6.258}, "sites": [["Sr", "8j", 0.2353, 0.3695, 0], ["Pt", "4a", 0, 0, 0.25], ["Pt", "8j", 0.1116, 0.635, 0], ["Ge", "4b", 0.5, 0, 0.25], ["Ge", "8g", 0, 0.2331, 0.25], ["Ge", "8j", 0.1498, 0.1069, 0]], "relaxed_in": "r²SCAN", "starting_structure": "a calculated one from the Alexandria database"}, "ground_state": {"method": "r²SCAN", "program": "dft", "energy_above_hull_meV_per_atom": 2, "magnetic_order": "none"}, "notes_on_the_results": {"notes": ["At Pt2, a coarser mesh of k-points changes the gradient by 6%.", "By Löwdin's projections in the DFT code, Pt1's d orbitals hold 9.00 electrons, and dxy + dx²−y² − (dxz + dyz)/2 − dz² is +0.05, with z along the axis of Vzz; Pt2's d orbitals hold 8.95 electrons, and dxy + dx²−y² − (dxz + dyz)/2 − dz² is −0.02, with z along the axis of Vzz. These counts move charge from anions to cations, so they compare only between sites with like neighbours, and to about 0.03 electron. A positive imbalance makes Vzz more positive, but uneven p orbitals, which aren't counted, often outweigh it.", "The gradient at Pt1 and Pt2 is what is left of large parts that cancel.", "At Sr, Ge1, Ge2 and Ge3, a coarser mesh of k-points may change the gradient by up to a quarter, or by 0.04 × 10²¹ V/m² where it is small.", "We haven't compared a gradient at Pt1 and Pt2 with measurement, so the known error doesn't cover it."]}, "run_times": {"this_property": ["r²SCAN single point with electric field gradients (20 atoms, 540 k-points): 60 s on 16 vCPUs (Intel Xeon).", "r²SCAN single point with electric field gradients on a coarser k-mesh as a check (20 atoms, 256 k-points): 77 s on 4 vCPUs (Intel Xeon).", "r²SCAN single point (20 atoms, 256 k-points): 15 s on 16 vCPUs (AMD EPYC).", "Together these used 25 vCPU-minutes."]}}